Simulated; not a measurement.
{"formula": "SrGeSe3", "space_group": "C2/m", "property": "relaxed structure and formation energy", "method": {"name": "r²SCAN+rVV10", "program": "dft"}, "notes": ["A learned potential took the relaxation's first steps, and DFT finished it. No distortion of lower symmetry was looked for, except any that an order of spins or orbitals brings, so the crystal may be unstable against one.", "The hull is built from a list of measured and predicted phases of these elements, in the same method. Most of those were relaxed by a learned potential and then loosely by DFT, which in a few left the potential's cell as it was.", "A label such as Se1 counts that element's sites, in the structure's order.", "The formation energy is relative to fcc Sr (ferromagnetic in r²SCAN+rVV10, unlike the real metal; the moments lower that metal by about 8 meV per Sr atom), diamond Ge and trigonal Se.", "Our list of phases has no other structure of this formula, so none was compared.", "The gap in r²SCAN+rVV10 is typically 20 to 30% too narrow, by our tests."], "values": {"formation_energy_eV_per_atom": -1.086, "energy_above_hull_meV_per_atom": 63, "cohesive_energy_eV_per_atom": 3.91, "band_gap_eV": 1.47, "gap_is_direct": false, "least_direct_gap_eV": 1.66, "density_g_per_cm3": 4.79, "volume_Å3_per_atom": 27.51, "magnetic_order": "none", "dimensions_of_bonding": 3, "is_polar": false, "nearest_neighbours_Å": {"Ge–Se": 2.31, "Sr–Se": 3.17}, "neighbours": {"Sr": "8 Se at 3.17 to 3.43 Å", "Ge": "4 Se (2 at 2.31 and 2 at 2.42 Å) [GeSe₄ tetrahedron, angles 94 to 122°]", "Se1": "2 Ge at 2.42 Å (86° apart) and 2 Sr at 3.17 and 3.43 Å", "Se2": "1 Ge at 2.31 Å and 3 Sr (1 at 3.20, 1 at 3.23 and 1 at 3.36 Å)"}, "shortest_distances_of_other_pairs_Å": {"Ge–Ge": 3.31}, "lowest_mixture_of_other_formulas": [{"formula": "Sr2GeSe4", "space_group": "Ama2", "share_of_atoms": 0.7, "formation_energy_eV_per_atom": -1.513, "structure_is_from": "the Materials Project"}, {"formula": "GeSe2", "space_group": "I-42d", "share_of_atoms": 0.3, "formation_energy_eV_per_atom": -0.301, "structure_is_from": "the Materials Project"}], "energy_above_that_mixture_meV_per_atom": 63}, "structure": {"cell": {"a": 12.201, "b": 9.441, "c": 4.78, "beta": 92.18}, "sites": [["Sr", "4i", 0.2093, 0, 0.7664], ["Ge", "4g", 0, 0.3249, 0], ["Se", "4i", 0.3961, 0, 0.247], ["Se", "8j", 0.1356, 0.2067, 0.2558]], "relaxed_in": "r²SCAN+rVV10", "before_relaxation": {"source": "a calculated one from the Alexandria database", "space_group": "C2/m", "cell": {"a": 12.523, "b": 9.471, "c": 4.907, "beta": 93.81}, "sites": [["Sr", "4i", 0.2113, 0, 0.7742], ["Ge", "4g", 0, 0.3245, 0], ["Se", "4i", 0.399, 0, 0.2441], ["Se", "8j", 0.1385, 0.2072, 0.2542]]}}, "notes_on_the_results": {"notes": ["Through its 8 Se, Sr shares faces with 2 Sr, edges with 4 Sr and 2 Ge, and corners with 6 Ge. Through its 4 Se, Ge shares edges with 2 Sr and 1 Ge, and corners with 6 Sr.", "No moments survive from a start with parallel spins.", "The band gap is indirect, from the zone-boundary point k = (1, 0, 0) to Γ. The least direct gap lies at Γ. Here k is in the reciprocal axes of the conventional cell."], "on_the_method": {"known_error": "On compounds with a large volume per atom in our tests, it missed measured formation enthalpies by 0.06 eV per atom and volumes by 1.7% on average. Its competing phases and elements may have used any of our builds. Put on one zero, their energies agreed within 0.13 meV per atom in nine of ten, but about one magnetic run in fifty ended in another state."}}, "run_times": {"relaxation_and_ground_state": ["The learned potential PET-MAD, first guess at the structure, which DFT may not use (10 atoms): 14 s on 4 vCPUs (AMD EPYC).", "r²SCAN+rVV10 single point (10 atoms, 32 k-points, spin-polarised): 16 s on 4 vCPUs (AMD EPYC).", "r²SCAN+rVV10 single point (10 atoms, 147 k-points): 7 s on 16 vCPUs (AMD EPYC).", "r²SCAN+rVV10 relaxation (10 atoms, 32 k-points, 7 steps): 6 s on 16 vCPUs (AMD EPYC).", "r²SCAN+rVV10 single point with band energies (10 atoms, 32 k-points, bands at 88 k-points): 9 s on 16 vCPUs (AMD EPYC).", "r²SCAN+rVV10 single point with band energies (10 atoms, 32 k-points, bands at 27 k-points): 15 s on 4 vCPUs (AMD EPYC).", "Together these used 8.9 vCPU-minutes."]}}